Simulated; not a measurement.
{"formula": "CoB", "space_group": "Pnma", "property": "relaxed structure and formation energy", "method": {"name": "r²SCAN", "program": "dft", "known_error": "On alloys and other crystals with few anions or none in our tests, it missed measured formation enthalpies by 0.05 eV per atom and volumes by 1.5% on average."}, "notes": ["A learned potential took the relaxation's first steps, and DFT finished it. No distortion of lower symmetry was looked for, except any that an order of spins or orbitals brings, so the crystal may be unstable against one.", "The hull is built from a list of measured and predicted phases of these elements, in the same method. Most of those were relaxed by a learned potential and then loosely by DFT, which in a few left the potential's cell as it was.", "In our tests the cohesive energies of 22 transition metals missed by 0.4 eV per atom on average, and a compound carries its elements' errors in proportion.", "r²SCAN puts the magnetic metals Cr, Fe and Co too low in energy beside many of their compounds, so one that has been made can seem unstable, most of all where that element is among its competing phases. In our tests, the formation energies of CoSb, Co₂P, Zr₂Co, HfCo₂, FeGe, FeSi and Cr₃Si lay about 0.1 to 0.2 eV per atom above measured ones, but those of Pt's alloys with Cr or Fe (CrPt₃, FePt, FePt₃ and Fe₃Pt) lay about as far below."], "caution": "Some of these results are doubtful; see the notes after them.", "values": {"formation_energy_eV_per_atom": -0.287, "energy_above_hull_meV_per_atom": 0, "cohesive_energy_eV_per_atom": 5.75, "band_gap_eV": 0.0, "states_at_fermi_level_per_eV_per_atom": 0.11, "unenhanced_sommerfeld_coefficient_mJ_per_K2_per_mol_of_atoms": 0.27, "density_g_per_cm3": 7.67, "volume_Å3_per_atom": 7.55, "magnetic_order": "none", "dimensions_of_bonding": 3, "is_polar": false, "nearest_neighbours_Å": {"B–B": 1.84, "Co–B": 2.06}, "neighbours": {"Co": "7 B at 2.06 to 2.13 Å and 8 Co (2 at 2.57, 4 at 2.58 and 2 at 2.73 Å)", "B": "2 B at 1.84 Å (112° apart) and 7 Co at 2.06 to 2.13 Å"}, "lowest_mixture_of_other_formulas": [{"formula": "Co4B3", "space_group": "Pnma", "share_of_atoms": 0.786, "formation_energy_eV_per_atom": -0.173, "structure_is_by_analogy": true}, {"formula": "Co5B16", "space_group": "Pmma", "share_of_atoms": 0.214, "formation_energy_eV_per_atom": -0.106, "structure_is_from": "the Materials Project"}], "energy_above_that_mixture_meV_per_atom": -128}, "measured": ["Measured at an unlisted temperature: a = 5.243 Å, b = 3.037 Å and c = 3.948 Å (Wyckoff, Crystal Structures, volume 1, 1963; COD 9008945). The relaxed volume is 3.9% smaller. In the measured cell, the relaxed fractional coordinates put every atom within 0.07 Å of its measured place.", "Measurements find no magnetic order (quoted by Snarski-Adamski and Werwiński, arXiv:2403.00138, 2024).", "Measured: Sommerfeld coefficient 0.33 mJ/(K²·mol of atoms).", "Measured: band gap 0 eV (a metal, no gap).", "Measured: density 7.25 g/cm³ (single crystal, 291 K, specific gravity).", "Measured: density 7.32 g/cm³ (orthorhombic).", "Measured: density 7.25 g/cm³ (291 K).", "Measured: volume 7.86 Å³/atom (diffraction)."], "structure": {"cell": {"a": 5.114, "b": 3.044, "c": 3.881}, "sites": [["Co", "4c", 0.1772, 0.25, 0.1276], ["B", "4c", 0.0322, 0.25, 0.6251]], "relaxed_in": "r²SCAN", "before_relaxation": {"source": "a measured one from the Crystallography Open Database", "space_group": "Pnma", "cell": {"a": 5.243, "b": 3.037, "c": 3.948}, "sites": [["Co", "4c", 0.18, 0.25, 0.125], ["B", "4c", 0.037, 0.25, 0.64]]}}, "notes_on_the_results": {"notes": ["The states at the Fermi level are averaged over about 0.1 eV. Its bands overlap so little that this average may be what gives it most of them, so they and the Sommerfeld coefficient are only rough.", "The formation energy is relative to ferromagnetic fcc Co (lower in r²SCAN than its usual form) and α-rhombohedral B.", "Another structure of this formula, one built by analogy with a form of NiB, in space group Cmcm, lies 20 meV per atom above the crystal.", "The relaxed crystal is itself among the listed phases, one from the Materials Project, and the Materials Project or the COD lists a sample in its space group.", "No lower state came from starting with parallel or opposed spins.", "It has no gap, as the valence and conduction bands overlap, by at least 0.11 eV.", "Its bands, in r²SCAN, touch or overlap only slightly, and that functional can close a real gap."]}, "run_times": {"relaxation_and_ground_state": ["r²SCAN single point, 9 runs (8 atoms): from 4 s (504 k-points, light settings) to 49 s (504 k-points, spin-polarised, light settings) on 4 vCPUs (AMD EPYC), summing to 3.5 min.", "r²SCAN single point, 2 runs (16 atoms, 288 k-points, spin-polarised, light settings): 13 to 28 s each on 16 vCPUs.", "r²SCAN relaxation (8 atoms, 600 k-points, 8 steps): 12 s on 16 vCPUs (AMD EPYC).", "r²SCAN single point with band energies, 2 runs (8 atoms, 756 k-points): 9 s (bands at 550 k-points) and 16 s (bands at 1,797 k-points) on 16 vCPUs (AMD EPYC).", "r²SCAN single point with band energies (8 atoms, 756 k-points, bands at 14 k-points): 6 s on 4 vCPUs (AMD EPYC).", "Together these used 35 vCPU-minutes."]}}